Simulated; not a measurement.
{"formula": "Fe3Sb2O4Br4", "space_group": "Cmce", "property": "band gap and magnetic moments under pressure", "method": {"name": "r²SCAN+U+rVV10 (U = 2.5 eV on Fe), from cells of slightly less and more volume with the shape and atoms relaxed, at 0 K", "program": "dft", "known_error": "In our tests of r²SCAN on nine mostly stiff crystals without moments, the gap's dE/d ln V was on average 1.0 eV from the measured one and its dE/dP 7 meV per GPa, though a soft crystal's error per GPa can be many times that, and those tests say nothing of a magnet's slopes."}, "notes": ["Its molecules, chains or layers are only weakly bound to one another, so the modulus, and any slope per GPa, is rough.", "The slopes leave out spin–orbit coupling, which can change them.", "The remaining notes are on the crystal's structure and ground state.", "In our tests on oxides, the gap in r²SCAN with a U missed measured ones by 0.5 eV on average, and was about as often too wide as too narrow.", "r²SCAN+U+rVV10 can choose the wrong magnetic order, or give one to a crystal that really has none."], "caution": "Some of these results are doubtful; see the notes after them.", "structure": {"cell": {"a": 6.302, "b": 12.322, "c": 14.526}, "sites": [["Fe", "4a", 0, 0, 0], ["Fe", "8e", 0.25, 0.012, 0.25], ["Sb", "8f", 0, 0.1144, 0.4458], ["O", "8d", 0.3052, 0, 0], ["O", "8f", 0, 0.0417, 0.3262], ["Br", "8f", 0, 0.1255, 0.8395], ["Br", "8f", 0, 0.1669, 0.122]], "relaxed_in": "r²SCAN+U+rVV10 (U = 2.5 eV on Fe)", "starting_structure": "a measured one from the Crystallography Open Database"}, "values": {"gap_slope_with_pressure_meV_per_GPa": -4.7, "gap_slope_with_log_volume_eV": 0.11, "least_direct_gap_slope_with_log_volume_eV": 0.08, "log_moment_slope_with_log_volume": 0.02, "hydrostatic_bulk_modulus_GPa": 23.3}, "ground_state": {"method": "r²SCAN+U+rVV10", "program": "dft", "energy_above_hull_meV_per_atom": 0, "band_gap_eV": 2.34, "band_gap_with_spin_orbit_eV": 2.32, "magnetic_order": "antiferromagnetic"}, "notes_on_the_results": {"notes": ["With 2% less and more volume (steps of 0.02 in ln V), and the shape and atoms relaxed, in the same magnetic order, the pressure changes by +0.51 and −0.42 GPa, which is a bulk modulus of 23.3 GPa. Each 1% of volume changes a by 0.09%, b by 0.80% and c by 0.11%.", "The r²SCAN+U+rVV10 gap changes by −2 meV when squeezed and by +3 meV when stretched, so dE/d ln V is 0.11 eV and dE/dP is −4.7 meV per GPa.", "The least direct gap changes by −2 meV when squeezed and by +1 meV when stretched, so its dE/d ln V is 0.08 eV and its dE/dP is −3.5 meV per GPa.", "The integral of the spin density's size, which is 0.90 μB per atom, changes by −0.05% when squeezed and by +0.05% when stretched, so d ln m/d ln V is 0.02.", "Its elastic constants didn't settle whether the structure is mechanically stable, and these results are for it with its symmetry kept.", "A slope of under 1 eV in the volume is within the method's error, so even its sign is unsure."]}, "run_times": {"this_property": ["r²SCAN+U+rVV10 relaxation in a fixed cell, 6 runs (26 atoms, 80 k-points, spin-polarised): from 52 s (1 step) to 3.8 min (5 steps) on 16 vCPUs (AMD EPYC), summing to 17 min.", "r²SCAN+U+rVV10 single point with band energies, 3 runs (26 atoms, 80 k-points, bands at 34 k-points, spin-polarised): 65 to 82 s each on 16 vCPUs (AMD EPYC), summing to 3.5 min.", "Together these used 5.5 vCPU-hours."]}}